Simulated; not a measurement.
{"what": "One He atom of 25 eV hits bare W(100), along the normal, as an ion from a plasma would", "aimed_at": "point 15 of an evenly scattered sequence", "series": "Other records change one of the energy, the projectile, the angle, the aim and the surface.", "method": "Born–Oppenheimer dynamics on r²SCAN forces from plane-wave PAW DFT in VASP, at a cutoff of 400 eV, with the PAW files W_sv_GW and He_GW, one k-point off Γ, Gaussian smearing of 0.2 eV and no dipole correction. Our script moved the atoms by velocity Verlet, with a varying time step. The slab was relaxed in r²SCAN, to forces of 0.04 eV/Å, and starts at rest, with no thermal or zero-point motion. The He arrives as a neutral atom with 25 eV far from the surface, and stands for an ion that has been neutralised on its way in. The atoms at the slab's back are on weak springs, with friction and a mass of at least 16 daltons, so that they take up the shock as a deep solid would. Atoms over 3.6 Å to the side of the first contact have a weaker friction, which takes up what would have spread sideways, unless the projectile has touched them or they're off their sites. Spin-polarised states are tried as atoms come loose, but only for H and for those with two or more unpaired electrons when free, and not always for fast ones, which can be taken out from 1 Å beyond a bond's length. If a trial's state is lower, and the atom or group that gains the moment is loose, that gets the difference back as motion, having been pulled back by too high a state. Otherwise the difference is lost. Whatever comes clear of the slab is taken out of the cell, and its energy is corrected for the rest of its way by calculating it and the slab apart. The run ends 60 fs after the last atom had 1 eV or was on its way out, or at a limit of time or steps. It goes on for up to 510 fs after the hardest collision while a halogen, or a projectile heavier than He, is driven in and most of the energy is potential, since it may then rebound. If a bond has changed, an atom other than H is over 2 Å from its place, or the slab has gained or lost an atom, it's then relaxed with its back held, which is a sudden quench.", "surface": "The slab was cut from the bulk crystal, with 7 atomic layers. The lowest 2 are held at the bulk's places. The cell is narrower than the usual one, in which the electrons converged too slowly. That should matter little, since He of this energy hardly moves W. For this impact it was thickened by 1.6 Å of its crystal. The cell is W₆₄, over 80 Å², and 11.1 Å thick. Here only 8 atoms count as its back, and the rest are free. In r²SCAN its top layer relaxed into the c(2×2) zigzag, with its atoms 0.28 Å to either side of their ideal places.", "known_errors": "This is one trajectory, and no yield or mean. The first collision changes smoothly with the aim and the energy, but what leaves and what damage stays can change wholly with a shift of a few tenths of an Å, as a real surface's vibrations would bring. The surface is undamaged, where one under a plasma is soon disordered. The electrons stay in their ground state, so an ion's neutralisation energy and any heating of the electrons are left out. Along the part of its path that lies no more than 1 Å outside the slab, Lindhard and Scharff's formula puts the projectile's loss to them at 7.2 eV (29% of its energy), which is only a rough guide for so slow an atom. The usual cells' sizes and frictions were tested with the learned potential NEP89 and a ZBL repulsion, on 780 impacts of Ar at 25 to 75 eV on 13 surfaces, against cells of about 800 to 1,500 atoms, which for the amorphous ones were wider but no deeper. The projectile's fate was the same in 97%, and the energy that it kept differed by a mean 0.4% of the impact's. Where either cell lost an atom off its top, both lost as many in about 70%. The counts of broken bonds differed by 28% of their mean. In r²SCAN this method passed our check against measured scattering and trapping of noble gases on Pt and W, which doesn't test damage or sputtering. For Xe of 4 to 14 eV on Pt(111), the 89 of 96 trajectories that left at the measured angles lost a mean 47% of their energy, against 53% measured at 800 K (Rettner, Barker and Bethune, Phys. Rev. Lett. 67, 2183 (1991), read off a later replot). Their mean error was 11% of the loss, and 34% of its larger changes, of which 94% had the right sign. That met the mark that we had set beforehand. Of He atoms of 8, 15 and 25 eV on W(100), in a narrower cell of 64 atoms with the c(2×2) reconstruction, 0 of 32, 4 of 32, 9 of 32 weren't reflected, which a thin slab and a short run overstate, against 1%, 6%, 20% measured (van Gorkum and Kornelsen, Radiat. Eff. 52, 25 (1980)). That met the mark that we had set beforehand.", "depths": "Depths count down from the host's top, which is the highest atom of its own elements in the slab at rest, outside any loose molecule, and are negative above that. Bonds are judged by distance.", "first_atoms_near_the_line_of_flight_in_r²SCAN": [{"atom": "W", "depth_Å": 0.0, "off_the_line_by_Å": 0.93, "bonded_to": "9 W", "its_shortest_bond_Å": 2.49, "Bader_charge_e": -0.11}, {"atom": "W", "depth_Å": 1.5, "off_the_line_by_Å": 1.44, "bonded_to": "13 W", "its_shortest_bond_Å": 2.49, "Bader_charge_e": 0.07}, {"atom": "W", "depth_Å": 3.1, "off_the_line_by_Å": 0.83, "bonded_to": "14 W", "its_shortest_bond_Å": 2.71, "Bader_charge_e": 0.02}, {"atom": "W", "depth_Å": 4.66, "off_the_line_by_Å": 1.45, "bonded_to": "14 W", "its_shortest_bond_Å": 2.72, "Bader_charge_e": 0.03}], "outcome_in_r²SCAN": "The He is still trapped at the end, and once relaxed lies 4.7 Å beneath the host's top, 1.91 Å from the nearest W. Nothing leaves within 422 fs. Once relaxed, the slab's remaining atoms are within 0.2 Å of their places, and no bond between them is broken or new.", "the_trajectory_in_r²SCAN": {"fs": 422, "steps": 392, "the_projectile's_greatest_depth_Å": 5.47, "its_closest_approaches_Å": {"W": 1.04}, "greatest_kinetic_energy_of_one_of_the_slab's_atoms_eV": {"W": {"in_the_trajectory": 1.73, "from_a_head-on_collision_of_two_free_atoms": 2.09}}, "where_the_energy_is_at_the_end_eV": {"the_motion_of_all_that_left": 0.0, "the_motion_of_all_that_stayed": 6.13, "potential_energy": 14.1, "taken_up_by_friction": 4.99, "lost_by_the_total's_error": -0.22}, "some_steps": {"columns": ["fs", "the projectile's depth, Å", "its kinetic energy, eV", "its nearest atom, Å", "the slab's kinetic energy, eV", "the potential energy, eV"], "rows": [[0.4, -3.37, 24.97, "W 3.50", 0.0, 0.03], [2.2, -2.72, 24.9, "W 2.88", 0.0, 0.1], [4.1, -2.07, 24.72, "W 2.27", 0.0, 0.28], [6.0, -1.42, 23.92, "W 1.70", 0.0, 1.08], [8.0, -0.78, 17.36, "W 1.24", 0.03, 7.63], [10.4, -0.25, 18.39, "W 1.34", 0.34, 6.23], [12.5, 0.12, 19.93, "W 1.68", 0.43, 4.62], [14.6, 0.44, 17.81, "W 1.47", 0.48, 6.72], [22.0, 1.38, 2.23, "W 1.04", 1.02, 21.92], [55.8, 4.78, 11.38, "W 1.54", 3.46, 10.32], [112.9, 4.24, 5.5, "W 1.63", 5.56, 13.99], [186.1, 4.79, 1.71, "W 1.72", 6.31, 16.25], [415.6, 4.43, 0.32, "W 1.67", 5.81, 14.21]]}}, "the_hardest_collision": {"about": "The step with the greatest force on the projectile, before anything had left. Its potential energy counts from the slab at rest and the projectile far away, and is a single point in each method on r²SCAN's structures. ", "fs": 22.0, "depth_Å": 1.38, "nearest_atom": "W", "distance_Å": 1.04, "r²SCAN_force_eV_per_Å": 83.4, "the_projectile's_kinetic_energy_eV": 2.23, "potential_energy_eV": {"r²SCAN": 21.93, "r²SCAN+rVV10": 21.87, "PBEsol": 21.34, "RPBE": 22.4}, "the_methods'_spread": "1.06 eV, which is 4% of the impact's energy"}, "afterwards": {"about": "The slab was relaxed in r²SCAN to forces of 0.04 eV/Å, which can leave a few tenths of an eV of strain. The lasting energy is that of this slab over the untouched slab's and the free projectile's. The other methods' are single points on r²SCAN's structures. One k-point couples the damage to its periodic images, so each method's value includes +0.02 eV, by which a shifted 2×2 mesh changes r²SCAN's on the same structures.", "lasting_energy_eV (negative is downhill)": {"r²SCAN": 6.24, "r²SCAN+rVV10": 6.21, "PBEsol": 5.88, "RPBE": 6.53}, "methods_on_its_sign": "they agree", "the_projectile's_place": "2.00 7.04 -4.69"}, "starting_structure": {"about": "36 atoms at and beneath the first contact, relaxed in r²SCAN. All places are in Cartesian Å, with x and y from the aim, and z from the host's top. The line of flight crosses x = y = 0 at z = 2.00.", "cell": [[0.0, 8.942, 0.0], [-8.942, -4.471, 0.0], [0.0, 0.0, 25.1]], "atoms": ["W -0.79 -0.50 0.00", "W 1.42 -2.18 0.00", "W 1.42 2.30 0.00", "W 3.68 -0.50 0.00", "W -3.05 -2.17 0.00", "W -3.05 2.30 0.00", "W -0.79 3.97 0.00", "W -5.26 -0.49 0.00", "W 1.43 -0.18 -1.50", "W -0.80 1.98 -1.50", "W -0.80 -2.49 -1.50", "W -3.04 -0.18 -1.50", "W 3.67 1.98 -1.50", "W 3.67 -2.49 -1.50", "W 1.43 4.29 -1.50", "W -3.04 4.29 -1.50", "W -0.80 -0.23 -3.10", "W 1.44 2.04 -3.10", "W 1.44 -2.44 -3.10", "W -3.04 2.04 -3.10", "W 3.67 -0.23 -3.10", "W -3.04 -2.43 -3.10", "W -0.80 4.24 -3.10", "W -5.27 -0.23 -3.10", "W 1.44 -0.21 -4.66", "W -0.79 2.02 -4.66", "W -0.79 -2.45 -4.66", "W -3.03 -0.21 -4.66", "W 3.68 2.02 -4.66", "W 3.68 -2.45 -4.66", "W 1.44 4.26 -4.66", "W -3.03 4.26 -4.66", "W -0.79 -0.21 -6.27", "W 1.44 2.03 -6.27", "W 1.44 -2.44 -6.27", "W -3.03 2.03 -6.27"]}, "run_times": ["r²SCAN relaxation in VASP, 3 runs (64 atoms): 2,251 to 3,655 s each on 32 vCPUs (AMD EPYC).", "single points of a free atom or molecule in VASP, in several spin states (r²SCAN) (1 atoms): 33 s on 16 vCPUs (AMD EPYC).", "a leg of a r²SCAN trajectory in VASP, 3 runs (65 atoms): 5,173 to 12,120 s each on 32 vCPUs (AMD EPYC, Intel Xeon).", "single points in VASP (r²SCAN, r²SCAN+rVV10, PBEsol, RPBE), 3 runs (64 to 65 atoms): 1,219 to 1,647 s each on 32 vCPUs (AMD EPYC, Intel Xeon).", "single points of a free atom or molecule in VASP, in several spin states (r²SCAN, r²SCAN+rVV10, PBEsol, RPBE) (1 atoms): 79 s on 16 vCPUs (AMD EPYC).", "r²SCAN relaxation in VASP, after an impact (65 atoms): 2,485 s on 32 vCPUs (Intel Xeon).", "single point in VASP (r²SCAN), 2 runs (64 to 65 atoms): 1,206 to 1,323 s each on 32 vCPUs (AMD EPYC, Intel Xeon).", "r²SCAN single point in VASP, with Bader's charges by critic2 (64 atoms): 726 s on 32 vCPUs (Intel Xeon)."]}